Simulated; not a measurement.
{"formula": "LiO2", "space_group": "Pnnm", "property": "electric field gradients and quadrupole couplings", "method": {"name": "r²SCAN", "program": "dft", "known_error": "In our tests on 74 crystals, none a known magnet or with a U, 83 quadrupole couplings lay typically 10% from the measured ones, but small ones can be far off, and in four salts with nearly degenerate d orbitals Fe's Mössbauer splittings were mostly 1.6 to 3 times too large."}, "notes": ["The gradients are for atoms at rest. Vzz is the tensor's principal value of largest size. A coupling is the size of eQVzz/h, for the isotope's tabulated quadrupole moment Q (Stone, IAEA, INDC(NDS)-0833, 2021).", "The gradients are those of the magnetic state, whose order, uneven filling of the orbitals or slight distortion can give a site a gradient or an asymmetry that the structure's symmetry forbids. Where it makes a site's atoms differ, the largest is given. An NQR line leaves out the hyperfine field of that order, which would split it.", "The remaining notes are on the crystal's structure and ground state.", "r²SCAN can choose the wrong magnetic order, or give one to a crystal that really has none."], "caution": "Some of these results are doubtful; see the notes after them.", "values": {"sites": {"Li": {"Vzz_1e21_V_per_m2": -0.12, "asymmetry": 0.21, "Vzz_axis": "towards a neighbouring O", "isotope": "7Li", "quadrupole_coupling_size_MHz": 0.116, "highest_NQR_line_MHz": 0.059}, "O": {"Vzz_1e21_V_per_m2": -25.0, "asymmetry": 0.84, "isotope": "17O", "quadrupole_coupling_size_MHz": 15.5, "highest_NQR_line_MHz": 4.21}}}, "structure": {"cell": {"a": 4.052, "b": 4.835, "c": 2.741}, "sites": [["Li", "2a", 0, 0, 0], ["O", "4g", 0.1218, 0.4087, 0]], "relaxed_in": "r²SCAN", "starting_structure": "a calculated one from the Alexandria database"}, "ground_state": {"method": "r²SCAN", "program": "dft", "energy_above_hull_meV_per_atom": 40, "magnetic_order": "antiferromagnetic"}, "notes_on_the_results": {"notes": ["Where the asymmetry is near 1, Vzz's sign and axis say little.", "The remaining notes are on the crystal's structure and ground state.", "In r²SCAN, a gap as narrow as this crystal's is often half the real one, or less."]}, "run_times": {"this_property": ["r²SCAN single point with electric field gradients (12 atoms, 352 k-points, spin-polarised): 10 s on 16 vCPUs (AMD EPYC)."]}}